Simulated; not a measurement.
{"step": "MoO2I* → MoO2* + I*", "face": "hexagonal MoSi₂(10-11)", "about": "Part of a network of reactions for the thermal atomic layer deposition of MoSi2 on itself. The slab was cut from the crystal at rev-vdW-DF2's lattice (a = 4.612, c = 6.600 Å), and is 6.8 Å thick, with its lowest 45% of atoms held and Si outermost. In rev-vdW-DF2 it had the lowest surface energy, by only 0.7%, of 24 endings of 6 low-index faces that aren't polar, each in its smallest cell, at chemical potentials midway between those of the film's equilibria with its two neighbouring solids. In rev-vdW-DF2's tests of this slab with Cl, CO and an adatom, a finer k-mesh than the energies' moved an energy of adsorption by up to 0.02 eV (1.5%), a wider cell (where the site was the same) by 0.02 eV (1.3%), and more held layers by 0.03 eV (2.0%), where the percentages are of those energies' mean size. The solid MoSi2 of a cycle's reactions is the usual form, against which this one's static energy is +0.028 eV an atom in rev-vdW-DF2. The film is taken to be this form of the crystal, though it may grow in another, or be amorphous.", "method": "Plane-wave PAW DFT in our DFT code. rev-vdW-DF2 made the structures and vibrations, from starts that learned potentials proposed, and r²SCAN+rVV10, optB88-vdW and RPBE are single points on those structures. optB88-vdW is close kin to rev-vdW-DF2, so their agreement shows little, and RPBE has no dispersion, so it binds large fragments too weakly. A star marks what is adsorbed. Each fragment is alone in its cell on a clean face, where a film that grows is crowded and rough. Energies are electronic, with no zero-point energy unless they say so. The slab is Mo18Si42, with its lowest 27 atoms held, in a cell of 1.07 nm² by 22.5 Å, with a dipole correction. Its k-mesh is 2×2 shifted for structures and 3×3 for energies, which are extrapolated from a Gaussian smearing of 0.2 eV. Each energy had a search for lower electronic states. rev-vdW-DF2's also tested for a magnet, and the other methods have spin only where it found one. Wavenumbers are with the slab held still, so by the reduced mass the stretch of a bond to one of its atoms is too low, by up to about half where that atom is much the lighter. Reactants and products are each at their lowest found, and apart, from runs that aren't among those timed here. Atoms count as bonded within 1.22 times the sum of their covalent radii plus 0.1 Å, and hollows of different stacking aren't told apart.", "search": "The learned potential PET-MAD began 18 scans and 40 guesses with the bonds half made, and refined the lowest, which it also tried at 24 other places. Another learned potential climbed from 32 copies of the lowest tops. DFT tried 3 of the lowest paths, and a lower one may exist. Moves between sites and conformers are taken to be faster than the step. One calculator jumped between all these structures, which is the likely cause of any warning on its trajectory's energy.", "known_errors": ["Against 15 barriers of small molecules on Ru, Rh, Ir and NiAl, derived from measurements (three are those of functionals that match molecular beams, one of them RPBE), the mean absolute error was 0.41 eV (46% of the mean size) in rev-vdW-DF2, 0.50 (55%) in r²SCAN+rVV10, 0.35 (39%) in optB88-vdW and 0.16 (18%) in RPBE. On average rev-vdW-DF2 put the 7 from the gas 0.56 eV (77%) too low, the 5 splittings on the surface 0.29 eV (31%) too low and the 3 recombinations 0.28 eV (22%) too high. In rev-vdW-DF2, 29 differences between them of over 0.2 eV (0.87 on average) were 58% off, and 86% had the right sign. So rev-vdW-DF2 missed our pass mark (0.2 eV and 25%, with differences under 50% off and 85% right in sign). RPBE met it. Trends between faces are barely tested. No measured case had a halogen, a precursor or a large ligand, or was on Mo or a silicide.", "In all 26 whole reactions that were checked against tabulated enthalpies (of metal halides, carbonyls and RuO₄), all four methods put the way from the gaseous precursor to the film too far uphill, by a mean 1.6 to 1.9 eV a molecule (47% to 57% of the mean size). Their spread doesn't show this error, and how it's shared among the steps is unknown.", "A random 162 steps were searched again on PET-MAD alone, about three times as hard and from another seed. In rev-vdW-DF2 its top was over 0.1 eV lower (about 14% of a typical barrier) in 24, and that much higher in 11. Only 10 of the lower ones were converged saddles that lead to the products, and those were at most 0.5 eV lower.", "As a test of the program alone, VASP made r²SCAN+rVV10 single points on the same structures for 1099 steps of smaller fragments without spin. Its barriers differed from our DFT code's by a mean 0.004 eV (0.6% of their mean size), and by at most 0.03."], "outcome": "The top is a saddle that was converged on DFT's forces, with a negative curvature along its mode. DFT relaxations from its two sides gave the structures before and after it. Those could stop at 0.05 eV/Å, so either may be a shelf and no true minimum.", "top_above_the_reactants_eV": {"r²SCAN+rVV10": 0.73, "optB88-vdW": 0.78, "RPBE": 0.68}, "reaction_energy_eV": {"rev-vdW-DF2": -0.13, "r²SCAN+rVV10": -0.12, "optB88-vdW": -0.15, "RPBE": 0.09, "range": "0.24 eV, 196% of their mean size (0.03 eV without RPBE)", "signs": "differ, but only by RPBE's"}, "rates": {"about": "By transition-state theory, at kT/h over the highest in free energy of the top and the two sides, with no tunnelling, diffusion or count of equivalent paths. Where two fragments meet, a constant is per site, and is to be multiplied by both coverages. The adsorbate's atoms vibrate harmonically on a rigid slab, with imaginary modes and those under 50 cm⁻¹ raised to that, which understates the entropy of what is loosely bound.", "°C": [200, 300, 400], "forward": {"rev-vdW-DF2_zero_point_change_to_the_top_eV": -0.01, "rev-vdW-DF2_prefactor_over_the_top_at_300_°C_per_s": "1.7e+12", "log10_rate_constant_per_s": {"rev-vdW-DF2": [4.3, 5.7, 6.7], "r²SCAN+rVV10": [4.6, 5.9, 6.9], "optB88-vdW": [4.0, 5.4, 6.5], "RPBE": [5.1, 6.3, 7.2], "range": [1.1, 0.9, 0.7], "range_without_RPBE": [0.6, 0.5, 0.4]}}, "backward": {"rev-vdW-DF2_zero_point_change_to_the_top_eV": -0.01, "rev-vdW-DF2_prefactor_over_the_top_at_300_°C_per_s": "3.6e+12", "log10_rate_constant_per_s": {"rev-vdW-DF2": [3.2, 4.8, 6.0], "r²SCAN+rVV10": [3.7, 5.2, 6.3], "optB88-vdW": [2.7, 4.4, 5.6], "RPBE": [6.4, 7.5, 8.2], "range": [3.7, 3.1, 2.6], "range_without_RPBE": [1.0, 0.8, 0.7]}}}, "in_rev-vdW-DF2": {"apart": {"MoO2I*": "Mo to 2 Mo and 3 Si; O to 1 Si; O to 1 Mo and 1 Si", "MoO2*": "Mo to 2 Mo and 3 Si; O to 1 Si; O to 1 Mo and 1 Si", "I*": "I to 1 Mo and 1 Si"}, "along_the_path": {"before": {"eV_against_the_top_on_the_structures_mesh": -0.47, "parting_Mo1–I2_Å": 2.65, "bonded": "Mo to 1 Mo and 3 Si; O to 1 Si; O to 1 Mo and 1 Si"}, "top": {"eV_against_the_top_on_the_structures_mesh": 0.0, "parting_Mo1–I2_Å": 3.31, "bonded": "Mo to 2 Mo and 3 Si; I to 2 Si; O to 1 Si; O to 1 Mo and 1 Si"}, "after": {"eV_against_the_top_on_the_structures_mesh": -0.06, "parting_Mo1–I2_Å": 3.95, "bonded": "Mo to 2 Mo and 3 Si; I to 1 Si; O to 1 Si; O to 1 Mo and 1 Si"}}, "at_the_top": {"bonds_to_the_slab_Å": {"Mo1–Si(s)": [2.36, 2.44, 2.73], "Mo1–Mo(s)": [2.61, 3.42], "I2–Si(s)": [2.96, 2.96], "O3–Si(s)": [1.67], "O4–Si(s)": [1.71], "O4–Mo(s)": [2.21]}, "own_bonds_Å": {"Mo1–I2": 3.31, "Mo1–O3": 1.95, "Mo1–O4": 2.09}, "bader_charge_e": -2.21, "bader_charges_e": {"Mo1": 0.84, "I2": -0.35, "O3": -1.33, "O4": -1.38}, "work_function_eV": {"clean": 5.07, "with_it": 5.06}, "d_band_centre_of_the_bonded_atoms_when_clean_eV": -0.2, "largest_move_of_a_slab_atom_Å": 0.64, "wavenumbers_cm-1": "34i 32 89 150 166 174 243 314 398 516 571 627", "structure_Å": "Mo1 0.00 0.00 0.83; I2 2.64 -1.35 2.30; O3 -0.40 1.79 1.48; O4 -0.40 -2.04 0.63; Mo(s) 0.65 1.44 -2.20; Mo(s) 0.59 -1.46 -1.25; Si(s) -1.45 0.29 -1.12; Si(s) -0.33 2.59 0.01; Si(s) 2.17 0.49 0.04; Si(s) 2.99 -2.15 -0.53; Si(s) -1.86 -2.76 0.10"}}, "notes_on_the_results": {"doubts": ["I* moves an atom of the slab by 0.85 Å, so it doesn't simply lie on the face as that was cut."]}, "run_times": ["a search for a fragment's poses with the learned potential PET-MAD (64 atoms): 285 s on 16 vCPUs (Intel Xeon).", "a search for a step's saddles with the learned potential PET-MAD (64 atoms): 576 s on 16 vCPUs (Intel Xeon).", "rev-vdW-DF2 search for a saddle and its ends in our DFT code, with the learned potential PET-MAD choosing the steps, 2 runs (64 atoms): 234 to 358 s each on 16 vCPUs (AMD EPYC).", "rev-vdW-DF2 relaxation of a slab in our DFT code (60 atoms): 35 s on 16 vCPUs (Intel Xeon).", "rev-vdW-DF2 single point on a slab in our DFT code, with a search for lower electronic states, 3 runs (60 to 64 atoms): 17 to 230 s each on 16 vCPUs (AMD EPYC).", "r²SCAN+rVV10 single point on a slab in our DFT code, with a search for lower electronic states, 2 runs (60 to 64 atoms): 55 to 61 s each on 16 vCPUs (AMD EPYC).", "optB88-vdW single point on a slab in our DFT code, with a search for lower electronic states, 2 runs (60 to 64 atoms): 39 to 101 s each on 16 vCPUs (Intel Xeon).", "RPBE single point on a slab in our DFT code, with a search for lower electronic states, 2 runs (60 to 64 atoms): 23 to 34 s each on 16 vCPUs (Intel Xeon).", "searches for saddles and their ends with a learned potential, and not DFT (64 atoms): 27 s on one shared H100.", "rev-vdW-DF2 force constants of an adsorbate by finite differences in our DFT code (64 atoms): 476 s on 16 vCPUs (Intel Xeon)."]}